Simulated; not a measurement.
{"formula": "Sr3PtSb2", "space_group": "Pnma", "property": "spin–orbit splittings at the band edges", "method": {"name": "r²SCAN with spin–orbit coupling", "program": "dft", "known_error": "In our tests on 11 semiconductors with no atom heavier than tellurium, r²SCAN's split-off energies were typically 5% under the measured ones (in Carrier and Wei, arXiv:cond-mat/0403409), while its gaps are usually too narrow, and its spin splittings have had only one test against measurement (Sakano et al., arXiv:1205.3005)."}, "notes": ["The bands, and so the gap, were made self-consistent with spin–orbit coupling, with no atom moved.", "The crystal has an inversion, which with time reversal keeps every level twofold, so no band's spins are split.", "Coordinates of k are in the reciprocal axes of the conventional cell.", "The remaining notes are on the crystal's structure and ground state.", "The ground state's band edges weren't searched for again with spin–orbit coupling, so its gap with that may be too wide. The ground state's two gaps alone don't show whether spin–orbit coupling has inverted the bands.", "Without spin–orbit coupling, a narrow gap in r²SCAN+rVV10 of a compound of Sb, Te, Hg or Tl can be too wide as well as too narrow."], "structure": {"cell": {"a": 12.806, "b": 4.7, "c": 12.503}, "sites": [["Sr", "4c", 0.0559, 0.25, 0.1227], ["Sr", "4c", 0.2248, 0.25, 0.8003], ["Sr", "4c", 0.3843, 0.25, 0.0496], ["Pt", "4c", 0.1226, 0.25, 0.3645], ["Sb", "4c", 0.301, 0.25, 0.4931], ["Sb", "4c", 0.4838, 0.25, 0.8077]], "relaxed_in": "r²SCAN+rVV10", "starting_structure": "a calculated one from the Alexandria database"}, "values": {"r²SCAN_gap_without_the_coupling_eV": 0.12, "r²SCAN_gap_with_the_coupling_eV": 0.15, "valence_top_at": "near k = (0, 0, 0.33)", "conduction_bottom_at": "near k = (0.33, 0, 0)", "valence_spin_splitting_meV": 0, "valence_spin_splitting_coefficient_α_eV_Å": 0, "conduction_spin_splitting_meV": 0, "conduction_spin_splitting_coefficient_α_eV_Å": 0}, "ground_state": {"method": "r²SCAN+rVV10", "program": "dft", "energy_above_hull_meV_per_atom": 14, "magnetic_order": "none"}, "notes_on_the_results": {"notes": ["Without the coupling, neither edge is a threefold level that lies clear of the other bands, so no split-off energy is given."]}, "run_times": {"this_property": ["r²SCAN single point (24 atoms, 12 k-points): 13 s on 4 vCPUs (AMD EPYC).", "r²SCAN single point (24 atoms, 72 k-points): 13 s on 16 vCPUs (AMD EPYC).", "r²SCAN single point with band energies, 2 runs (24 atoms, 32 k-points): 12 s (bands at 15 k-points) and 28 s (bands at 68 k-points) on 16 vCPUs (AMD EPYC).", "r²SCAN+SOC single point with band energies (24 atoms, 24 k-points, with a search for the band edges over many further k-points): 32 s on 16 vCPUs (AMD EPYC).", "Together these used 24 vCPU-minutes."]}}